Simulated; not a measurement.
{"series": "Guests in place of Co at the coincidence interface of Si-terminated CoSi2(111) with Ru(0001)", "what_changes": "the guest", "about": "These values are gathered from the members' own records, and the series may have further members that aren't given here. A pair of members is compared in the methods that have both. The methods disagree on it if two put it in opposite orders, each by more than any stated margin, and it's otherwise too close to tell if one is within that margin. Signs are counted likewise. A percentage is null where the mean size is within the margin. Agreement between methods doesn't show that they're right.", "quantities": [{"quantity": "segregation energy, in eV: the guest's lowest form at the interface less its lowest in the bulk, so negative where it's bound", "methods_and_checks": [{"for": ["Mg in place of Co", "Al in place of Co", "Si in place of Co", "P in place of Co", "Cu in place of Co", "Mo in place of Co", "Ru in place of Co", "W in place of Co"], "about": "r²SCAN relaxations, from a learned potential's search, with the other methods as single points on those structures, scaled to their own lattices. They're at 0 K, with one guest in a small periodic cell. A guest is kept to its named sort of site, in the bulk too, though it may prefer another. In our tests on 6 cases at interfaces, twice the area moved the lowest segregation energy by 0.04 eV on average (8% of the mean size, and at most 0.11 eV), and the change in the work of separation by 0.07 eV on average (8% of the mean size, and at most 0.18 eV). Harder searches on other potentials found a form over 0.05 eV lower, in the bulk or at the interface, in none of 20 random cases, and on the faces in 4 of 20. None of those tests had a compound wire or SiO2. Too few measurements could be compared to pass or fail our segregation energies at interfaces. Against the only one, a loosely measured enthalpy at Al's interface with Al₂O₃, r²SCAN bound the guest too weakly, by 57% of the measured size."}, {"for": ["S in place of Co", "Cl in place of Co", "Ti in place of Co"], "about": "r²SCAN relaxations, from a learned potential's search, with the other methods as single points on those structures, scaled to their own lattices. They're at 0 K, with one guest in a small periodic cell. A guest is kept to its named sort of site, in the bulk too, though it may prefer another. In our tests on 6 cases at interfaces, twice the area moved the lowest segregation energy by 0.04 eV on average (8% of the mean size, and at most 0.11 eV), and the change in the work of separation by 0.07 eV on average (8% of the mean size, and at most 0.18 eV). Harder searches on other potentials found a form over 0.05 eV lower, in the bulk or at the interface, in none of 20 random cases, and on the faces in 4 of 20. None of those tests had a compound wire or SiO2. The perfect crystal's energy, from which a segregation energy counts, is corrected to a cell of 324 sites, by r²SCAN's change there, in every method. Too few measurements could be compared to pass or fail our segregation energies at interfaces. Against the only one, a loosely measured enthalpy at Al's interface with Al₂O₃, r²SCAN bound the guest too weakly, by 57% of the measured size."}, {"for": ["Mn in place of Co"], "about": "r²SCAN relaxations, from a learned potential's search, with the other methods as single points on those structures, scaled to their own lattices. They're at 0 K, with one guest in a small periodic cell. A guest is kept to its named sort of site, in the bulk too, though it may prefer another. In our tests on 6 cases at interfaces, twice the area moved the lowest segregation energy by 0.04 eV on average (8% of the mean size, and at most 0.11 eV), and the change in the work of separation by 0.07 eV on average (8% of the mean size, and at most 0.18 eV). Harder searches on other potentials found a form over 0.05 eV lower, in the bulk or at the interface, in none of 20 random cases, and on the faces in 4 of 20. None of those tests had a compound wire or SiO2. Too few measurements could be compared to pass or fail our segregation energies at interfaces. Against the only one, a loosely measured enthalpy at Al's interface with Al₂O₃, r²SCAN bound the guest too weakly, by 57% of the measured size."}], "members": [{"member": "Mg in place of Co", "r²SCAN": -2.49, "PBEsol": -2.46, "RPBE": -2.48}, {"member": "Al in place of Co", "r²SCAN": -1.86, "PBEsol": -1.96, "RPBE": -1.81}, {"member": "Si in place of Co", "r²SCAN": -0.97, "PBEsol": -1.15, "RPBE": -0.98}, {"member": "P in place of Co", "r²SCAN": -0.4, "PBEsol": -0.58, "RPBE": -0.48}, {"member": "S in place of Co", "r²SCAN": -0.3, "PBEsol": -0.25, "RPBE": -0.37}, {"member": "Cl in place of Co", "PBEsol": -0.77, "RPBE": -0.86}, {"member": "Ti in place of Co", "r²SCAN": -1.08, "PBEsol": -0.99, "RPBE": -1.05}, {"member": "Mn in place of Co", "r²SCAN": -1.07}, {"member": "Cu in place of Co", "r²SCAN": -0.23, "PBEsol": -0.27, "RPBE": -0.33}, {"member": "Mo in place of Co", "r²SCAN": -1.68, "PBEsol": -1.61, "RPBE": -1.59}, {"member": "Ru in place of Co", "r²SCAN": -1.37, "PBEsol": -1.36, "RPBE": -1.21}, {"member": "W in place of Co", "r²SCAN": -1.93, "PBEsol": -1.9, "RPBE": -1.88}]}, {"quantity": "change in the ideal work of separation, in eV for each guest, when the interface is parted into two free faces, with the guest on the face of the wire", "methods_and_checks": [{"for": ["Mg in place of Co", "Al in place of Co", "Si in place of Co", "P in place of Co", "S in place of Co", "Cl in place of Co", "Ti in place of Co", "Cu in place of Co", "Mo in place of Co", "Ru in place of Co", "W in place of Co"], "about": "r²SCAN relaxations, from a learned potential's search, with the other methods as single points on those structures, scaled to their own lattices. They're at 0 K, with one guest in a small periodic cell. A guest is kept to its named sort of site, in the bulk too, though it may prefer another. In our tests on 6 cases at interfaces, twice the area moved the lowest segregation energy by 0.04 eV on average (8% of the mean size, and at most 0.11 eV), and the change in the work of separation by 0.07 eV on average (8% of the mean size, and at most 0.18 eV). Harder searches on other potentials found a form over 0.05 eV lower, in the bulk or at the interface, in none of 20 random cases, and on the faces in 4 of 20. None of those tests had a compound wire or SiO2. This sort missed its lab check, of the sign of a guest's effect on adhesion. With the guest in the lowest form that counted on either face, r²SCAN (in some cases r²SCAN+rVV10) had the right sign in 12 of 13 cases where it lowers a measured adhesion, and in 6 of 11 where it raises one (3 of 11 before we found values on oxides' faces unsound, and stopped counting them). With the guest kept on the wire's face those were 9 of 13 and 9 of 11. Most of the measurements are loose, and a bare face can be far more reactive than a real one."}, {"for": ["Mn in place of Co"], "about": "r²SCAN relaxations, from a learned potential's search, with the other methods as single points on those structures, scaled to their own lattices. They're at 0 K, with one guest in a small periodic cell. A guest is kept to its named sort of site, in the bulk too, though it may prefer another. In our tests on 6 cases at interfaces, twice the area moved the lowest segregation energy by 0.04 eV on average (8% of the mean size, and at most 0.11 eV), and the change in the work of separation by 0.07 eV on average (8% of the mean size, and at most 0.18 eV). Harder searches on other potentials found a form over 0.05 eV lower, in the bulk or at the interface, in none of 20 random cases, and on the faces in 4 of 20. None of those tests had a compound wire or SiO2. This sort missed its lab check, of the sign of a guest's effect on adhesion. With the guest in the lowest form that counted on either face, r²SCAN (in some cases r²SCAN+rVV10) had the right sign in 12 of 13 cases where it lowers a measured adhesion, and in 6 of 11 where it raises one (3 of 11 before we found values on oxides' faces unsound, and stopped counting them). With the guest kept on the wire's face those were 9 of 13 and 9 of 11. Most of the measurements are loose, and a bare face can be far more reactive than a real one."}], "members": [{"member": "Mg in place of Co", "note": "The clean CoSi2 parts more easily within itself, so this isn't where the joint would break, and its own atoms may also gain by staying on the other face.", "r²SCAN": -0.46, "PBEsol": -0.34, "RPBE": -0.12}, {"member": "Al in place of Co", "note": "The clean CoSi2 parts more easily within itself, so this isn't where the joint would break, and its own atoms may also gain by staying on the other face.", "r²SCAN": 0.07, "PBEsol": 0.21, "RPBE": 0.25}, {"member": "Si in place of Co", "note": "The clean CoSi2 parts more easily within itself, so this isn't where the joint would break, and its own atoms may also gain by staying on the other face.", "r²SCAN": -0.48, "PBEsol": -0.25, "RPBE": -0.29}, {"member": "P in place of Co", "note": "The clean CoSi2 parts more easily within itself, so this isn't where the joint would break, and its own atoms may also gain by staying on the other face.", "r²SCAN": -1.1, "PBEsol": -0.83, "RPBE": -0.86}, {"member": "S in place of Co", "note": "The clean CoSi2 parts more easily within itself, so this isn't where the joint would break, and its own atoms may also gain by staying on the other face.", "r²SCAN": -1.92, "PBEsol": -1.75, "RPBE": -1.71}, {"member": "Cl in place of Co", "note": "The clean CoSi2 parts more easily within itself, so this isn't where the joint would break, and its own atoms may also gain by staying on the other face.", "r²SCAN": -3.04, "PBEsol": -2.67, "RPBE": -2.78}, {"member": "Ti in place of Co", "note": "The clean CoSi2 parts more easily within itself, so this isn't where the joint would break, and its own atoms may also gain by staying on the other face.", "r²SCAN": 0.7, "RPBE": 0.83}, {"member": "Mn in place of Co", "note": "The clean CoSi2 parts more easily within itself, so this isn't where the joint would break, and its own atoms may also gain by staying on the other face.", "r²SCAN": 0.52}, {"member": "Cu in place of Co", "note": "The clean CoSi2 parts more easily within itself, so this isn't where the joint would break, and its own atoms may also gain by staying on the other face.", "r²SCAN": -0.35, "PBEsol": -0.3, "RPBE": -0.24}, {"member": "Mo in place of Co", "note": "The clean CoSi2 parts more easily within itself, so this isn't where the joint would break, and its own atoms may also gain by staying on the other face.", "r²SCAN": 0.9, "PBEsol": 1.08, "RPBE": 1.03}, {"member": "Ru in place of Co", "note": "The clean CoSi2 parts more easily within itself, so this isn't where the joint would break, and its own atoms may also gain by staying on the other face.", "PBEsol": 0.91, "RPBE": 0.82}, {"member": "W in place of Co", "note": "The clean CoSi2 parts more easily within itself, so this isn't where the joint would break, and its own atoms may also gain by staying on the other face.", "r²SCAN": 1.12, "PBEsol": 1.29, "RPBE": 1.24}]}, {"quantity": "change in the ideal work of separation, in eV for each guest, when the interface is parted into two free faces, with the guest on the face of the other material", "methods_and_checks": [{"for": ["Mg in place of Co", "Al in place of Co", "Si in place of Co", "P in place of Co", "Ti in place of Co", "Cu in place of Co", "Mo in place of Co", "Ru in place of Co", "W in place of Co"], "about": "r²SCAN relaxations, from a learned potential's search, with the other methods as single points on those structures, scaled to their own lattices. They're at 0 K, with one guest in a small periodic cell. A guest is kept to its named sort of site, in the bulk too, though it may prefer another. In our tests on 6 cases at interfaces, twice the area moved the lowest segregation energy by 0.04 eV on average (8% of the mean size, and at most 0.11 eV), and the change in the work of separation by 0.07 eV on average (8% of the mean size, and at most 0.18 eV). Harder searches on other potentials found a form over 0.05 eV lower, in the bulk or at the interface, in none of 20 random cases, and on the faces in 4 of 20. None of those tests had a compound wire or SiO2. This sort missed its lab check, of the sign of a guest's effect on adhesion. With the guest in the lowest form that counted on either face, r²SCAN (in some cases r²SCAN+rVV10) had the right sign in 12 of 13 cases where it lowers a measured adhesion, and in 6 of 11 where it raises one (3 of 11 before we found values on oxides' faces unsound, and stopped counting them). With the guest kept on the wire's face those were 9 of 13 and 9 of 11. Most of the measurements are loose, and a bare face can be far more reactive than a real one."}, {"for": ["Mn in place of Co"], "about": "r²SCAN relaxations, from a learned potential's search, with the other methods as single points on those structures, scaled to their own lattices. They're at 0 K, with one guest in a small periodic cell. A guest is kept to its named sort of site, in the bulk too, though it may prefer another. In our tests on 6 cases at interfaces, twice the area moved the lowest segregation energy by 0.04 eV on average (8% of the mean size, and at most 0.11 eV), and the change in the work of separation by 0.07 eV on average (8% of the mean size, and at most 0.18 eV). Harder searches on other potentials found a form over 0.05 eV lower, in the bulk or at the interface, in none of 20 random cases, and on the faces in 4 of 20. None of those tests had a compound wire or SiO2. This sort missed its lab check, of the sign of a guest's effect on adhesion. With the guest in the lowest form that counted on either face, r²SCAN (in some cases r²SCAN+rVV10) had the right sign in 12 of 13 cases where it lowers a measured adhesion, and in 6 of 11 where it raises one (3 of 11 before we found values on oxides' faces unsound, and stopped counting them). With the guest kept on the wire's face those were 9 of 13 and 9 of 11. Most of the measurements are loose, and a bare face can be far more reactive than a real one."}], "members": [{"member": "Mg in place of Co", "note": "The clean CoSi2 parts more easily within itself, so this isn't where the joint would break, and its own atoms may also gain by staying on the other face.", "r²SCAN": -0.26, "PBEsol": -0.32, "RPBE": -0.01}, {"member": "Al in place of Co", "note": "The clean CoSi2 parts more easily within itself, so this isn't where the joint would break, and its own atoms may also gain by staying on the other face.", "r²SCAN": 0.26, "PBEsol": 0.36, "RPBE": 0.48}, {"member": "Si in place of Co", "note": "The clean CoSi2 parts more easily within itself, so this isn't where the joint would break, and its own atoms may also gain by staying on the other face.", "r²SCAN": -0.49, "PBEsol": -0.22, "RPBE": -0.27}, {"member": "P in place of Co", "note": "The clean CoSi2 parts more easily within itself, so this isn't where the joint would break, and its own atoms may also gain by staying on the other face.", "r²SCAN": -1.88, "PBEsol": -1.49, "RPBE": -1.6}, {"member": "Ti in place of Co", "note": "The clean CoSi2 parts more easily within itself, so this isn't where the joint would break, and its own atoms may also gain by staying on the other face.", "r²SCAN": 0.72, "PBEsol": 0.76, "RPBE": 0.88}, {"member": "Mn in place of Co", "note": "The clean CoSi2 parts more easily within itself, so this isn't where the joint would break, and its own atoms may also gain by staying on the other face.", "r²SCAN": 1.11, "PBEsol": 1.87, "RPBE": 1.46}, {"member": "Cu in place of Co", "note": "The clean CoSi2 parts more easily within itself, so this isn't where the joint would break, and its own atoms may also gain by staying on the other face.", "r²SCAN": 1.17, "PBEsol": 1.23, "RPBE": 0.96}, {"member": "Mo in place of Co", "note": "The clean CoSi2 parts more easily within itself, so this isn't where the joint would break, and its own atoms may also gain by staying on the other face.", "r²SCAN": 1.89, "PBEsol": 2.09, "RPBE": 2.0}, {"member": "Ru in place of Co", "note": "The clean CoSi2 parts more easily within itself, so this isn't where the joint would break, and its own atoms may also gain by staying on the other face.", "r²SCAN": 3.44, "PBEsol": 3.55, "RPBE": 3.19}, {"member": "W in place of Co", "note": "The clean CoSi2 parts more easily within itself, so this isn't where the joint would break, and its own atoms may also gain by staying on the other face.", "r²SCAN": 2.11, "PBEsol": 2.25, "RPBE": 2.16}], "agreement": {"margin": 0.05, "PBEsol against r²SCAN": {"on_each_member's_sign": {"agree": 10, "disagree": 0}, "on_each_pair's_order": {"agree": 43, "disagree": 2}, "mean_difference": 0.201, "mean_absolute_difference_as_percent_of_the_mean_size": 16.0, "mean_absolute_difference_in_changes_between_members_as_percent_of_their_mean_size": 14.0}, "RPBE against r²SCAN": {"on_each_member's_sign": {"agree": 9, "disagree": 0, "too_close_to_tell": 1}, "on_each_pair's_order": {"agree": 44, "disagree": 1}, "mean_difference": 0.118, "mean_absolute_difference_as_percent_of_the_mean_size": 15.8, "mean_absolute_difference_in_changes_between_members_as_percent_of_their_mean_size": 12.8}}}]}